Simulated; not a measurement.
{"formula": "ZnAlSbTe", "space_group": "R3m", "property": "point defect", "of": {"defect": "Li on Zn's site"}, "method": {"name": "HSE06 supercell at one k-point, with the atoms held where r²SCAN+rVV10 left them after a search in PBEsol, and corrected for its size", "program": "VASP 6.6.1, with our DFT code for the band gap and the permittivities, and pydefect 0.10.1 for the correction", "known_error": "Only two deep acceptors' levels were checked, which were 0.06 and 0.13 eV deeper than measured."}, "notes": ["Charges from +1 to −1 were calculated, in a supercell of 48 atoms whose images lie 11.5 Å apart. There, at one mean-value k-point, away from Γ, VASP relaxed eight defect structures with PBEsol, and then, with r²SCAN+rVV10, the best at each charge that the defect held. A relaxation stops, often at its first step in the second functional, once it is predicted to gain under 4 meV more in the first or 8 meV in the second, and that gain is counted. One that runs out of steps may have up to 50 meV left. The size correction (after Kumagai and Oba) uses a static permittivity of 11.0 to 11.2 by axis.", "Only the nearest neighbours are listed, so longer bonds may be left out.", "A shallow level's depth isn't the hybrid's own, since the model takes its mass and permittivity from the study in r²SCAN.", "The remaining notes are on the crystal's structure and ground state.", "The gap in r²SCAN+rVV10 is typically 20 to 30% too narrow, by our tests.", "With spin–orbit coupling a gap in r²SCAN+rVV10 is usually too narrow, so it needn't be nearer the real one than the gap without."], "caution": "Some of these results are doubtful; see the notes after them.", "values": {"host_band_gap_eV": 2.05, "stable_charges": [0, -1], "transition_levels": [{"charges": "0/-1", "above_valence_band_eV": 0.05, "below_conduction_band_eV": 2.0, "kind": "shallow acceptor"}]}, "structure": {"cell": {"a": 4.33, "c": 21.197}, "sites": [["Zn", "3a", 0, 0, 0], ["Al", "3a", 0, 0, 0.4969], ["Sb", "3a", 0, 0, 0.1229], ["Te", "3a", 0, 0, 0.6225]], "relaxed_in": "r²SCAN+rVV10", "starting_structure": "a calculated one from the Alexandria database"}, "ground_state": {"method": "r²SCAN+rVV10", "program": "our DFT code", "energy_above_hull_meV_per_atom": 9, "magnetic_order": "none"}, "notes_on_the_results": {"notes": ["VASP then ran HSE06 on two of the defect's structures and on the perfect cell, with the atoms held. Those are the states that were stable in r²SCAN or might become so, and the hybrid hasn't tested any other charge. The valence-band top is the perfect cell's highest level, moved by r²SCAN's step from its k-point to the true top, and the gap of 2.1 eV is HSE06's by our DFT code. These values leave out spin–orbit coupling, which narrows the ground state's gap by 0.22 eV.", "As the Fermi level rises through the gap, the defect's charge goes from 0 to −1. (0/−1) is shallow: no deeper state of its hole was found, and a hydrogen-like model with a calculated band mass of 0.49 free-electron masses binds it by roughly 0.054 eV. No positive state was found to be stable in the gap.", "Counting from the valence-band top, the study from r²SCAN+rVV10's energies, in the same gap, has (0/−1) shallow, about 0.054 eV from the valence-band top by a hydrogen-like model.", "At a charge of −1, it has 1 Sb at 2.66 Å and 3 Te at 2.67 Å, where Zn had 1 Sb at 2.60 Å and 3 Te at 2.67 Å.", "In HSE06 some of the charge is in a band at a charge of 0, so that state is left out.", "These further numbers aren't settled. A state at a charge of 0 isn't counted, since some of the charge is in a band. If it is counted, then by HSE06's own states, at 0 and −1, (0/−1) lies 0.14 eV above the valence-band top. The energy of so spread a hole depends on the cell. At its one k-point, the perfect crystal's highest filled level lies 0.15 eV below the valence-band top, and the hole gains up to 0.10 eV by exchange with itself."]}, "run_times": {"this_property": ["Our DFT code, r²SCAN single point, 2 runs (4 atoms): 4 s (108 k-points) and 7 s (392 k-points) on 4 vCPUs (Intel Xeon 6975P-C).", "Our DFT code, r²SCAN single point with band energies, 3 runs (4 atoms): from 6 s (196 k-points, bands at 4 k-points) to 7 s (108 k-points, bands at 9 k-points) on 4 vCPUs, summing to 20 s.", "Our DFT code, HSE06 single point (4 atoms, 108 k-points): 27 s on 16 vCPUs (AMD EPYC).", "Our DFT code, r²SCAN DFPT Γ-point phonons, permittivity and Born charges with their ground state (4 atoms, 196 k-points, further k-points of its own for the field's response): 30 s on 16 vCPUs (AMD EPYC).", "pydefect, finite-size charge corrections, 8 runs: 2 to 3 s each on 4 vCPUs (AMD EPYC), summing to 17 s.", "Its runs, timed or not, include those on the perfect crystal, and the semilocal search for the defect's structures."]}}